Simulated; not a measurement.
{"formula": "Sr3B6O11F2", "space_group": "P2_1", "property": "point defect", "of": {"defect": "interstitial F"}, "method": {"name": "HSE06 supercell at one k-point, with the atoms held where r²SCAN left them after a search in PBEsol, and corrected for its size", "program": "VASP 6.6.1, with our DFT code for the band gap and the permittivities, and pydefect 0.10.1 for the correction"}, "notes": ["Charges from +1 to −1 were calculated, in a supercell of 88 atoms whose images lie 10.2 Å apart. There, at one mean-value k-point, away from Γ, VASP relaxed eleven defect structures with PBEsol, and then, with r²SCAN, the best at each charge that the defect held. A relaxation stops, often at its first step in the second functional, once it is predicted to gain under 4 meV more in the first or 8 meV in the second, and that gain is counted. One that runs out of steps may have up to 50 meV left. The size correction (after Kumagai and Oba) uses a static permittivity of 7.3 to 8.6 by axis.", "Each charge's spin was chosen at a k-point that splits degenerate levels, and in PBEsol unless another came close there, so a higher one may be the true one. Only its likeliest places were calculated, so a lower one may have been missed. Only the nearest neighbours are listed, so longer bonds may be left out.", "The remaining notes are on the crystal's structure and ground state.", "The gap in r²SCAN is typically 20 to 30% too narrow, by our tests."], "caution": "Some of these results are doubtful; see the notes after them.", "structure": {"cell": {"a": 6.386, "b": 8.251, "c": 9.391, "beta": 101.55}, "sites": [["Sr", "2a", 0.0192, 0, 0.2369], ["Sr", "2a", 0.4354, 0.6391, 0.4683], ["Sr", "2a", 0.4536, 0.1555, 0.9474], ["B", "2a", 0.0094, 0.3154, 0.4439], ["B", "2a", 0.0698, 0.6382, 0.1436], ["B", "2a", 0.1044, 0.8607, 0.9369], ["B", "2a", 0.1078, 0.0988, 0.6272], ["B", "2a", 0.27, 0.3782, 0.2101], ["B", "2a", 0.3289, 0.8543, 0.7334], ["O", "2a", 0.0135, 0.1935, 0.7277], ["O", "2a", 0.0518, 0.4772, 0.4487], ["O", "2a", 0.0779, 0.0367, 0.9571], ["O", "2a", 0.0881, 0.292, 0.1628], ["O", "2a", 0.136, 0.7843, 0.079], ["O", "2a", 0.1622, 0.2111, 0.5148], ["O", "2a", 0.1809, 0.7518, 0.6281], ["O", "2a", 0.2726, 0.5435, 0.2003], ["O", "2a", 0.2959, 0.8265, 0.8785], ["O", "2a", 0.3075, 0.0237, 0.692], ["O", "2a", 0.4518, 0.295, 0.2727], ["F", "2a", 0.3357, 0.4404, 0.9021], ["F", "2a", 0.3722, 0.9209, 0.3884]], "relaxed_in": "r²SCAN", "starting_structure": "a measured one from the Crystallography Open Database"}, "values": {"host_band_gap_eV": 7.24, "stable_charges": [1, 0, -1], "transition_levels": [{"charges": "+1/0", "above_valence_band_eV": 0.75, "below_conduction_band_eV": 6.5}, {"charges": "0/-1", "above_valence_band_eV": 0.84, "below_conduction_band_eV": 6.4}]}, "ground_state": {"method": "r²SCAN", "program": "our DFT code", "energy_above_hull_meV_per_atom": 0, "magnetic_order": "none"}, "notes_on_the_results": {"notes": ["VASP then ran HSE06 on three of the defect's structures and on the perfect cell, with the atoms held. Those are the states that were stable in r²SCAN or might become so, and the hybrid hasn't tested any other charge. The valence-band top is the perfect cell's highest level, moved by r²SCAN's step from its k-point to the true top, and the gap of 7.2 eV is HSE06's by our DFT code.", "As the Fermi level rises through the gap, the defect's charge goes from +1 to 0, then −1. (+1/0) lies 0.75 eV above the valence-band top and 6.50 eV below the conduction-band bottom. (0/−1) lies 0.84 eV above the valence-band top and 6.40 eV below the conduction-band bottom.", "Counting from the valence-band top, the study from r²SCAN's energies, in the same gap, has (+1/0) at 0.56 eV; (0/−1) at 1.03 eV.", "At a charge of −1, it has 1 B at 1.52 Å, and one F atom has moved 1.0 Å away from it. At a charge of 0, with one unpaired electron and 90% of the atoms' spin on one O and one F, it has 1 O at 2.02 Å. At a charge of +1, it has 1 O at 1.48 Å.", "At a charge of +1, HSE06 leaves a force of 1.3 eV/Å, net of any in the perfect cell, on an atom, so that state might gain up to some tenths of an eV by relaxing.", "The charge 0 is stable by only 0.04 eV, which is within this method's error, so it may not be stable at all. In the study in r²SCAN, the last hole at a charge of +1 is bound hardly more deeply, if at all, than one that traps itself in the perfect crystal, which gains 1.10 eV with its self-interaction avoided. So it may belong or pass to the host, and that charge may not be stable. HSE06 often makes so wide a gap too narrow, by a few tenths of an eV or, in the widest, by over 2 eV, so levels may lie further from one edge or both than is given, and one just inside the true gap may be missed."], "on_the_method": {"known_error": "This sort of defect wasn't checked systematically, but donors' levels deeper than 0.1 eV were 0.3 eV from measured ones on average, and anion vacancies' 0.5 eV."}}, "run_times": {"this_property": ["Our DFT code, r²SCAN single point (44 atoms, 24 k-points): 37 s on 4 vCPUs (Intel Xeon 6975P-C).", "Our DFT code, HSE06 single point (44 atoms, 12 k-points): 64 s on 16 vCPUs (AMD EPYC).", "Our DFT code, r²SCAN single point with band energies (44 atoms, 36 k-points, bands at 4 k-points): 10 s on 16 vCPUs (AMD EPYC).", "Our DFT code, r²SCAN DFPT Γ-point phonons, permittivity and Born charges with their ground state (44 atoms, 24 k-points, further k-points of its own for the field's response): 3.6 min on 16 vCPUs (AMD EPYC).", "pydefect, finite-size charge corrections, 13 runs: 2 to 3 s each on 4 vCPUs, summing to 29 s.", "Its runs, timed or not, include those on the perfect crystal, and the semilocal search for the defect's structures."]}}